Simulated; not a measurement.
{"formula": "Sr3ZnGa", "space_group": "Cmcm", "property": "one free layer's structure and bands, and the energy to peel it off the crystal", "method": {"name": "r²SCAN+rVV10", "program": "dft", "known_error": "Layers with moments or a Hubbard U are all but untested against measurement, and in our tests of r²SCAN+rVV10 on others its exfoliation energies lay within the wide scatter of measurements for three crystals and 35% under the one measurement for a fourth, and of gapless layers only graphene has been compared, whose work function it put 0.3 eV too low."}, "notes": ["The layer's values leave out spin–orbit coupling.", "r²SCAN can give a metal moments that the real one lacks, so the layer's may be false, and so may the bands that it has with them.", "The layer was relaxed with about 14 Å of vacuum between its images, keeping its symmetry, and wasn't tested for distortions or unstable vibrations. Its cell is converged to about 0.3% by its stress, with any steps made between relaxations in fixed cells.", "The space group and the ground state are the bulk crystal's, as are the sizes of the errors in the later notes, though their warnings about the method hold for the layer too."], "caution": "Some of these results are doubtful; see the notes after them.", "structure": {"free_layer": {"layer_group_in_its_standard_setting": "p4/nmm", "cell": {"a": 5.495, "b": 5.495, "gamma": 90.0}, "columns": ["element", "x", "y", "height_Å"], "atoms": [["Sr", 0.0, 0.5, -3.723], ["Sr", 0.5, 0.0, -3.723], ["Sr", 0.0, 0.5, 0.0], ["Sr", 0.5, 0.0, 0.0], ["Sr", 0.0, 0.5, 3.723], ["Sr", 0.5, 0.0, 3.723], ["Zn", 0.5, 0.5, -1.947], ["Zn", 0.0, 0.0, 1.947], ["Ga", 0.0, 0.0, -1.986], ["Ga", 0.5, 0.5, 1.986]], "relaxed_in": "r²SCAN+rVV10"}, "bulk_crystal": {"cell": {"a": 5.529, "b": 21.927, "c": 5.525}, "sites": [["Sr", "4c", 0, 0.0789, 0.25], ["Sr", "4c", 0, 0.2494, 0.25], ["Sr", "4c", 0, 0.4199, 0.25], ["Zn", "4c", 0, 0.6629, 0.25], ["Ga", "4c", 0, 0.839, 0.25]], "relaxed_in": "r²SCAN+rVV10", "starting_structure": "a calculated one from the Alexandria database"}}, "values": {"exfoliation_energy_meV_per_Å2": 49.5, "exfoliation_energy_meV_per_atom": 151, "layer_band_gap_eV": 0.0, "layer_states_at_fermi_level_per_eV_per_atom": 0.64, "layer_work_function_eV": 2.83, "layer_magnetic_order": "ferromagnetic", "layer_net_moment_μB_per_formula_unit": 0.49, "layer_thickness_between_outermost_nuclei_Å": 7.45, "layer_strain_when_freed_percent": {"least": -0.6, "greatest": -0.5}, "layer_spacing_in_the_crystal_Å": 10.96, "shortest_contact_between_layers_Å": 4.43}, "ground_state": {"method": "r²SCAN+rVV10", "program": "dft", "energy_above_hull_meV_per_atom": 23, "magnetic_order": "none"}, "notes_on_the_results": {"notes": ["Those differ slightly, which adds to the error of any difference between the runs, and can by itself fail a check.", "Unlike the crystal, the free layer has moments, from a start with parallel spins, which alone was tried.", "The shortest contact between the crystal's layers is Sr–Sr, which may be partly a chemical bond, unlike those in the van der Waals crystals of our tests."]}, "run_times": {"this_property": ["r²SCAN+rVV10 single point, 3 runs (10 atoms, 600 k-points): 22 to 36 s each on 16 vCPUs (AMD EPYC), summing to 87 s.", "r²SCAN+rVV10 single point, 4 runs (10 atoms, 100 k-points, cell with vacuum): from 23 s to 4.7 min (spin-polarised) on 16 vCPUs (AMD EPYC), summing to 7.6 min.", "r²SCAN+rVV10 relaxation in a fixed cell, 3 runs (10 atoms, 100 k-points, spin-polarised, cell with vacuum): from 96 s (3 steps) to 2.5 min (4 steps) on 16 vCPUs (AMD EPYC), summing to 5.8 min.", "r²SCAN+rVV10 single point with band energies (10 atoms, 100 k-points, bands at 57 k-points, spin-polarised, cell with vacuum): 73 s on 16 vCPUs (AMD EPYC).", "Together these used 4.3 vCPU-hours."]}}